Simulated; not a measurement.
{"fragment": "C2H6", "formula": "C2H6", "face": "γ-TiAl(110)", "about": "Part of a network of reactions for the thermal atomic layer deposition of TiAl on itself. The slab was cut from the crystal at rev-vdW-DF2's lattice (a = 2.808, c = 4.064 Å), and is 8.4 Å thick, with its lowest 57% of atoms held and Al outermost. Its indices are those of the usual four-atom cell, whose a is √2 times that one. In rev-vdW-DF2 it had the lowest surface energy, by only 1 to 3%, of 8 endings of 5 low-index faces that aren't polar, each in its smallest cell, at chemical potentials midway between those of the film's equilibria with its two neighbouring solids. In rev-vdW-DF2's tests of this slab with Cl, CO and an adatom, a finer k-mesh than the energies' moved an energy of adsorption by up to 0.02 eV (1.3%), a wider cell (where the site was the same) by 0.02 eV (1.4%), and more held layers by 0.09 eV (6.0%), where the percentages are of those energies' mean size. The film is taken to be this form of the crystal, though it may grow in another, or be amorphous. The clean slab has no moment in rev-vdW-DF2, but r²SCAN+rVV10 has a magnetic state that is 5 meV an atom lower, which isn't used.", "method": "Plane-wave PAW DFT. rev-vdW-DF2 made the structures and vibrations, from starts that learned potentials proposed, and r²SCAN+rVV10, optB88-vdW and RPBE are single points on those structures. optB88-vdW is close kin to rev-vdW-DF2, so their agreement shows little, and RPBE has no dispersion, so it binds large fragments too weakly. A star marks what is adsorbed. Each fragment is alone in its cell on a clean face, where a film that grows is crowded and rough. Energies are electronic, with no zero-point energy unless they say so. The slab is Al48Ti36, with its lowest 48 atoms held, in a cell of 1.37 nm² by 25 Å, with a dipole correction. Its k-mesh is 2×2 shifted for structures and 3×3 for energies, which are extrapolated from a Gaussian smearing of 0.2 eV. Each energy had a search for lower electronic states. rev-vdW-DF2's also tested for a magnet, and the other methods have spin only where it found one. Free molecules and solids were relaxed in rev-vdW-DF2 too, in cells and meshes of their own, and each method has one cutoff for them and the slab. Atoms count as bonded within 1.22 times the sum of their covalent radii plus 0.1 Å, and hollows of different stacking aren't told apart. Wavenumbers are with the slab held still, so by the reduced mass the stretch of a bond to one of its atoms is too low, by up to about half where that atom is much the lighter.", "search": "The learned potential PET-MAD relaxed 40 starts, which were made by docking it at random sites. It then tried 16 changes to the lowest. Another learned potential relaxed 96 more starts. DFT relaxed 5 of the proposed structures.", "known_errors": ["Against 9 binding energies of H, O and small molecules on Ru, Rh and Ir, derived from measurements, the mean absolute error was 0.33 eV (29% of the mean size) in rev-vdW-DF2, 0.49 (43%) in r²SCAN+rVV10, 0.33 (29%) in optB88-vdW and 0.29 (25%) in RPBE. In rev-vdW-DF2, all of them were too strong. RPBE's error is mostly that of NH₃ and two alkanes, which it binds too weakly or not at all. In rev-vdW-DF2, 7 differences between them of over 0.2 eV (0.61 on average) were 25% off, and 100% had the right sign. So rev-vdW-DF2 missed our pass mark (0.2 eV and 25%, with differences under 50% off and 85% right in sign). Trends between faces are barely tested. No measured case had a halogen, a precursor or a large ligand, or was on Mo or a compound.", "A random 75 early fragments were searched again, about three times as hard and from another seed. In rev-vdW-DF2 that found a state over 0.1 eV lower (3% of a mean formation energy) in 6 of them, by at most 0.8 eV. The larger ones among them had had about 50 to 65 starts on PET-MAD, where later ones have 112."], "adsorption_energy_eV": {"reaction": "C2H6(g) → C2H6*", "rev-vdW-DF2": -0.19, "r²SCAN+rVV10": -0.19, "optB88-vdW": -0.24, "RPBE": 0.07, "range": "0.31 eV, 180% of their mean size (0.05 eV without RPBE)", "signs": "differ, but only by RPBE's"}, "formation_energy_eV": {"reaction": "2 CH4(g) → C2H6* + H2(g)", "rev-vdW-DF2": 0.52, "r²SCAN+rVV10": 0.62, "optB88-vdW": 0.48, "RPBE": 0.89, "range": "0.41 eV, 65% of their mean size (0.14 eV without RPBE)", "signs": "agree"}, "desorption": {"about": "Whole, by detailed balance with an ideal gas, assuming that every collision sticks with no barrier, on 15 sites a nm². It may react sooner. The adsorbate's atoms vibrate harmonically on a rigid slab, with imaginary modes and those under 50 cm⁻¹ raised to that, which understates the entropy of what is loosely bound.", "°C": [200, 300, 400], "rev-vdW-DF2_zero_point_change_on_adsorbing_eV": 0.01, "free_energy_of_adsorption_at_10_Pa_eV": {"rev-vdW-DF2": [0.75, 0.93, 1.11], "r²SCAN+rVV10": [0.75, 0.94, 1.11], "optB88-vdW": [0.7, 0.88, 1.06]}, "log10_rate_constant_per_s": {"rev-vdW-DF2": [12.2, 12.3, 12.4], "r²SCAN+rVV10": [12.2, 12.4, 12.4], "optB88-vdW": [11.7, 11.9, 12.0], "range": [0.5, 0.5, 0.4]}, "unbound_at_this_structure_or_too_weakly_bound_for_a_rate_in": ["RPBE"]}, "in_rev-vdW-DF2": {"bonded": "no bond to the slab", "bonds_to_the_slab_Å": "none, and the nearest contact is 3.31 Å", "own_bonds_Å": {"C1–H2": 1.1, "C1–H3": 1.1, "C1–H4": 1.1, "C1–C5": 1.53, "C5–H6": 1.1, "C5–H7": 1.1, "C5–H8": 1.1}, "bader_charge_e": -0.05, "bader_charges_e": {"C1": 0.03, "H2": -0.01, "H3": -0.02, "H4": -0.02, "C5": 0.03, "H6": -0.02, "H7": -0.01, "H8": -0.03}, "work_function_eV": {"clean": 4.29, "with_it": 4.25}, "largest_move_of_a_slab_atom_Å": 0.0, "wavenumbers_cm-1": "21i 28 39 62 76 80 307 798 800 984 1177 1180 1359 1367 1446 1447 1451 1452 2926 2930 2974 2981 3002 3007", "structure_Å": "C1 0.00 0.00 3.58; H2 -0.40 -0.69 4.33; H3 -0.04 -0.51 2.60; H4 1.06 0.17 3.82; C5 -0.78 1.31 3.54; H6 -0.38 2.00 2.79; H7 -0.76 1.82 4.51; H8 -1.84 1.13 3.30"}, "run_times": ["a search for a fragment's poses with the learned potential PET-MAD (92 atoms): 273 s on 16 vCPUs (Intel Xeon).", "relaxations with a learned potential, and not DFT (92 atoms): 15 s on one shared H100.", "rev-vdW-DF2 relaxation of a slab, 6 runs (84 to 92 atoms): 24 to 414 s each on 16 vCPUs (AMD EPYC, Intel Xeon).", "rev-vdW-DF2 single point on a slab, with a search for lower electronic states, 3 runs (84 to 92 atoms): 22 to 441 s each on 16 vCPUs (AMD EPYC, Intel Xeon).", "r²SCAN+rVV10 single point on a slab, with a search for lower electronic states, 2 runs (84 to 92 atoms): 85 to 158 s each on 16 vCPUs (AMD EPYC).", "optB88-vdW single point on a slab, with a search for lower electronic states, 2 runs (84 to 92 atoms): 35 to 63 s each on 16 vCPUs (AMD EPYC).", "RPBE single point on a slab, with a search for lower electronic states, 2 runs (84 to 92 atoms): 26 to 91 s each on 16 vCPUs (AMD EPYC, Intel Xeon).", "rev-vdW-DF2 force constants of an adsorbate by finite differences in the DFT code, 2 runs (92 atoms): 301 to 345 s each on 16 vCPUs (AMD EPYC)."]}